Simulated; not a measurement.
{"step": "SiH4* + F* → SiH3* + HF*", "covered_by": "F*, 21 in the cell, or 15.4 a nm²", "face": "C54-TiSi₂(111)", "about": "Part of a network of reactions for the thermal atomic layer deposition of TiSi2 on itself. The slab was cut from the crystal at rev-vdW-DF2's lattice (a = 4.805, b = 8.267, c = 8.541 Å), and is 6.9 Å thick, with its lowest 42% of atoms held and Si outermost. In rev-vdW-DF2 it had the lowest surface energy of 26 endings of 9 low-index faces that aren't polar, each in its smallest cell, at chemical potentials midway between those of the film's equilibria with its two neighbouring solids. In rev-vdW-DF2's tests of this slab with Cl, CO and an adatom, a finer k-mesh than the energies' moved an energy of adsorption by up to 0.01 eV (1.1%), a wider cell (where the site was the same) by 0.006 eV (0.5%), and more held layers by 0.04 eV (3.5%), where the percentages are of those energies' mean size. The film is taken to be this form of the crystal, though it may grow in another, or be amorphous.", "method": "Plane-wave PAW DFT in our DFT code. rev-vdW-DF2 made the structures and vibrations, from starts that learned potentials proposed, and r²SCAN+rVV10, optB88-vdW and RPBE are single points on those structures. optB88-vdW is close kin to rev-vdW-DF2, so their agreement shows little. RPBE has no dispersion, so it binds large fragments too weakly, to the slab and to each other. A star marks what is adsorbed. Energies are electronic, with no zero-point energy unless they say so. PET-MAD ran with D3 dispersion. The slab is Ti24Si48, with its lowest 30 atoms held, in a cell of 1.36 nm² by 25 Å, with a dipole correction. Its k-mesh is 2×2 shifted for structures and 3×3 for energies, which are extrapolated from a Gaussian smearing of 0.2 eV. Each energy had a search for lower electronic states. rev-vdW-DF2's also tested for a magnet, and the other methods have spin only where it found one. In a bond or a structure the slab's atoms are marked (s) and the layer's (l), and z is from the slab's highest atom under the layer alone. Atoms count as bonded within 1.22 times the sum of their covalent radii plus 0.1 Å, and hollows of different stacking aren't told apart. Wavenumbers are with the slab held still, so by the reduced mass the stretch of a bond to one of its atoms is too low, by up to about half where that atom is much the lighter. The layer is held still too, so the stretch of a heavy atom's bond to one of its light atoms can be several times too low. The layer's copies are spectators, and whatever the equation names is added to them. Every structure has that same count, which stay whole on the slab but are arranged anew, and its energy is taken against the layer alone, as its own search arranged it, which needn't be the lowest way. What is added can squeeze the spectators into the rest of a small cell, which can cost more than on a wide face at this coverage. Only a metal atom that is added, bare or in a complex, may bond to spectators, and not if one of its ligands is their like. Any other bond to one counts as another species, and so as another step. Whether such a layer would form, or last at a process's temperature, isn't tested here. Each reactant and product is at its lowest found, in a cell of its own with the whole layer. But SiH4* was sought by landing the free molecule, so a lower form may lie behind a barrier. A path may pass through such a form, and the values still count from the given one.", "the_layer_alone_in_rev-vdW-DF2": {"copies_by_their_bonds": {"F to 1 Si and 1 Ti": 11, "F to 1 Si": 9, "F to 2 Ti": 1}, "it_rebuilds_the_face": "It moves atoms of the slab by up to about 1.7 Å."}, "search": "The learned potential PET-MAD began 18 scans and 40 guesses with the bonds half made, tried tops in 160 further arrangements of the spectators, and refined the lowest. A further search put DFT's top on the clean face among the spectators. DFT tried only the lowest few paths, and a lower one may exist. Moves between sites, of the spectators too, are taken to be faster than the step.", "known_errors": ["Against 15 barriers of small molecules on Ru, Rh, Ir and NiAl, derived from measurements (three are those of functionals that match molecular beams, one of them RPBE), the mean absolute error was 0.41 eV (46% of the mean size) in rev-vdW-DF2, 0.50 (55%) in r²SCAN+rVV10, 0.35 (39%) in optB88-vdW and 0.16 (18%) in RPBE. On average rev-vdW-DF2 put the 7 from the gas 0.56 eV (77%) too low, the 5 splittings on the surface 0.29 eV (31%) too low and the 3 recombinations 0.28 eV (22%) too high. In rev-vdW-DF2, 29 differences between them of over 0.2 eV (0.87 on average) were 58% off, and 86% had the right sign. So rev-vdW-DF2 missed our pass mark (0.2 eV and 25%, with differences under 50% off and 85% right in sign). RPBE met it. Trends between faces are barely tested. No measured case had a halogen, a precursor or a large ligand, or was on Mo or a silicide.", "That check is of clean faces. Among spectators only two values were checked, water's binding among O on Ru and CO's barrier to burning among O on Rh (with 0.44 of a layer, against the measured 0.5), and the mean absolute error was 0.18 eV (20% of the mean size) in rev-vdW-DF2, 0.33 (37%) in r²SCAN+rVV10, 0.18 (21%) in optB88-vdW and 0.27 (30%) in RPBE. These are too few for a pass.", "A lower arrangement may exist. A fragment that is no step's reactant has seldom had such a start.", "Of 161 random states and tops on covered faces, a search twice as long from another seed found one lower by over 0.1 eV for 29 (18%), by 1.12 eV at most, and only a higher one for 25. It found one for 1 of the 2 that had none.", "In 14 random cases with no spin in the narrower cells, VASP's r²SCAN+rVV10 gave the saddles' heights over their two ends within 0.008 eV of this program's on average (1.0% of their mean size), and 0.04 eV at worst."], "outcome": "The top is a saddle that was converged on DFT's forces, with a negative curvature along its mode. DFT relaxations from its two sides gave the structures before and after it. Those could stop at 0.05 eV/Å, so either may be a shelf and no true minimum.", "top_above_the_products_eV": {"clean": {"rev-vdW-DF2": 0.66, "r²SCAN+rVV10": 0.74, "optB88-vdW": 0.66, "RPBE": 0.99}}, "rates": {"about": "By transition-state theory, at kT/h over the highest in free energy of the top and the two sides, with no tunnelling, diffusion or count of equivalent paths. Where two fragments meet, a constant is per site, and is to be multiplied by both coverages. The adsorbate's atoms vibrate harmonically on a rigid slab, with imaginary modes and those under 50 cm⁻¹ raised to that, which understates the entropy of what is loosely bound. They leave out the layer's own vibrations and the entropy of its arrangements. The reactants apart have no energy here, so no rise to them is counted.", "°C": [200, 300, 400], "backward": {"rev-vdW-DF2_zero_point_change_to_the_top_eV": -0.12, "rev-vdW-DF2_prefactor_over_the_top_at_300_°C_per_s": "2.9e+11", "log10_rate_constant_per_s": {"rev-vdW-DF2": [12.8, 12.5, 12.4], "r²SCAN+rVV10": [13.0, 13.1, 13.1], "optB88-vdW": [12.8, 12.5, 12.3], "RPBE": [12.6, 12.4, 12.2], "range": [0.4, 0.7, 0.9], "range_without_RPBE": [0.2, 0.6, 0.8]}}}, "in_rev-vdW-DF2": {"apart": {"HF*": "it lies clear of the slab", "SiH3*": "Si to 1 Si"}, "along_the_path": {"before": {"eV_against_the_top_on_the_structures_mesh": -2.19, "parting_Si1–H3_Å": 1.5, "forming_H3–F6_Å": 2.78, "bonded": "F to 1 Si and 1 Ti"}, "top": {"eV_against_the_top_on_the_structures_mesh": 0.0, "parting_Si1–H3_Å": 1.89, "forming_H3–F6_Å": 1.18, "bonded": "Si to 1 Si; H to 1 Si; F to 1 Ti"}, "after": {"eV_against_the_top_on_the_structures_mesh": -0.44, "parting_Si1–H3_Å": 2.39, "forming_H3–F6_Å": 0.98, "bonded": "Si to 1 Si; F to 1 Ti"}}, "at_the_top": {"bonds_to_the_slab_Å": {"Si1–Si(s)": [2.57], "H3–Si(s)": [1.89], "F6–Ti(s)": [2.07]}, "own_bonds_Å": {"Si1–H2": 1.49, "Si1–H3": 1.89, "Si1–H4": 1.48, "Si1–H5": 1.49, "H3–F6": 1.18}, "bader_charge_e": -0.17, "bader_charges_e": {"Si1": 2.12, "H2": -0.59, "H3": 0.24, "H4": -0.6, "H5": -0.62, "F6": -0.71}, "work_function_eV": {"the_layer_alone": 6.3, "with_it": 5.49}, "wavenumbers_cm-1": "767i 85 109 181 215 228 264 396 471 546 810 895 904 918 1145 2179 2209 2228", "to_the_nearest_spectators_Å": ["F6–F(l) 2.39", "F6–F(l) 2.57", "H2–F(l) 2.83"], "structure_Å": "Si1 0.00 0.00 2.32; H2 1.19 0.89 2.26; H3 0.39 -0.12 0.47; H4 -1.19 0.66 2.90; H5 0.31 -1.31 2.95; F6 1.04 -0.23 -0.51; Si(s) -1.28 -1.00 0.32; Ti(s) 1.62 0.96 -2.10; F(l) 2.27 1.78 -0.11; F(l) -0.35 -2.33 -0.02; F(l) 2.70 3.23 1.74"}}, "notes": ["Either they attract, or a lower state of one was missed, so no energy or rate is taken from theirs.", "Where a top lies below the reactants or the products, the barrier is only the rise to the higher of those."], "notes_on_the_results": {"doubts": ["HF*, with the layer, moves an atom of the slab by about 1.81 Å, so it doesn't simply lie on the face as that was cut.", "SiH3*, with the layer, moves an atom of the slab by about 2.2 Å, so it doesn't simply lie on the face as that was cut.", "The top, with the layer, moves an atom of the slab by about 2.05 Å, so it doesn't simply lie on the face as that was cut."]}, "run_times": ["a search for a fragment's layers with the learned potential PET-MAD (102 atoms): 4,499 s on 16 vCPUs (AMD EPYC).", "anneals by molecular dynamics, and relaxations with a learned potential, and not DFT (93 atoms): 82 s on one shared H100.", "relaxations with a learned potential, and not DFT (93 atoms): 4 s on one shared H100.", "rev-vdW-DF2 relaxation of a slab in our DFT code, 5 runs (93 atoms): 66 to 384 s each on 16 vCPUs (AMD EPYC, Intel Xeon).", "rev-vdW-DF2 single point on a slab in our DFT code, with a search for lower electronic states, 6 runs (93 to 99 atoms): 22 to 797 s each on 16 vCPUs (AMD EPYC, Intel Xeon).", "a search for a fragment's poses with the learned potential PET-MAD (77 atoms): 201 s on 16 vCPUs (AMD EPYC).", "a search for a step's saddles with the learned potential PET-MAD, 3 runs (78 to 99 atoms): 1,570 to 3,014 s each on 16 vCPUs (AMD EPYC, Intel Xeon).", "a search for a fragment's poses among spectators with the learned potential PET-MAD (98 atoms): 814 s on 16 vCPUs (Intel Xeon).", "rev-vdW-DF2 search for a saddle and its ends in our DFT code, with the learned potential PET-MAD choosing the steps, 2 runs (99 atoms): 909 to 1,217 s each on 16 vCPUs (Intel Xeon).", "r²SCAN+rVV10 single point on a slab in our DFT code, with a search for lower electronic states, 3 runs (93 to 99 atoms): 126 to 376 s each on 16 vCPUs (AMD EPYC, Intel Xeon).", "optB88-vdW single point on a slab in our DFT code, with a search for lower electronic states, 3 runs (93 to 99 atoms): 43 to 134 s each on 16 vCPUs (AMD EPYC, Intel Xeon).", "RPBE single point on a slab in our DFT code, with a search for lower electronic states, 3 runs (93 to 99 atoms): 42 to 82 s each on 16 vCPUs (AMD EPYC, Intel Xeon).", "rev-vdW-DF2 force constants of an adsorbate by finite differences in our DFT code (99 atoms): 464 s on 16 vCPUs (AMD EPYC)."]}